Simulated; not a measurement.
{"material": "amorphous Fe₅₁P₂₃Co₁₈B₈", "nominal_atomic_percent": {"B": 8.0, "Co": 18.0, "Fe": 51.0, "P": 23.0}, "how_its_cells_were_made": "The learned potential PET-OMat-S 1.0 cooled 4 melts of about 100 atoms (starting temperature 2400 to 2600 K) at 65 to 72 K/ps, with its pressure corrected to DFT's, to 45% of their starting temperature, and then to 300 K in a few ps. VASP, in r²SCAN at one k-point, with collinear spin from a ferromagnetic start, then relaxed each glass's atoms and volume at 0 K. So fast a quench leaves more disorder than a real glass has, and the composition may really crystallise or unmix.", "cell": "Number 1 of 3. One cell's values scatter about the glass's.", "atoms_in_the_cell": {"B": 8, "Co": 18, "Fe": 50, "P": 22}, "structure": {"method": "A learned potential's quench, relaxed in r²SCAN by VASP.", "cubic_cell_side_angstrom": 10.256, "positions_angstrom": {"B": [[8.85, 7.61, 8.39], [1.6, 1.45, 9.15], [8.64, 1.9, 0.77], [6.08, 10.09, 7.39], [3.04, 0.46, 8.99], [1.76, 7.6, 9.95], [7.82, 4.84, 10.17], [6.73, 9.9, 0.55]], "Co": [[7.05, 6.66, 7.97], [5.64, 1.82, 7.75], [2.05, 4.06, 6.24], [9.65, 3.74, 6.97], [3.88, 7.58, 4.95], [0.48, 2.71, 4.65], [5.83, 2.63, 3.35], [7.14, 0.91, 5.85], [3.91, 4.35, 8.75], [3.13, 5.77, 3.21], [5.14, 10.2, 9.47], [2.11, 8.54, 1.35], [7.9, 9.5, 4.05], [7.94, 6.81, 10.22], [9.92, 1.41, 8.31], [1.17, 5.86, 9.43], [4.05, 0.02, 7.27], [2.93, 2.09, 7.7]], "Fe": [[7.11, 3.29, 1.15], [1.08, 3.52, 8.81], [9.24, 2.88, 2.48], [1.56, 10.22, 7.33], [2.91, 6.4, 7.27], [1.09, 0.88, 3.1], [0.08, 8.31, 2.98], [3.72, 9.78, 3.35], [0.44, 1.89, 0.57], [5.13, 1.22, 1.36], [8.87, 3.18, 9.46], [5.19, 8.11, 7.42], [1.55, 9.13, 5.0], [7.47, 0.85, 2.04], [6.19, 3.36, 5.68], [3.12, 2.53, 10.17], [9.16, 5.51, 8.62], [1.52, 3.3, 2.33], [5.76, 8.02, 3.14], [3.33, 6.34, 0.46], [1.08, 9.76, 9.62], [0.83, 7.82, 7.98], [1.21, 6.25, 1.79], [6.87, 4.04, 8.34], [3.63, 3.45, 4.29], [9.52, 4.95, 3.79], [8.88, 0.02, 0.07], [1.27, 6.67, 5.2], [8.44, 2.79, 5.05], [5.57, 5.51, 4.14], [4.3, 3.83, 1.73], [3.33, 8.56, 9.18], [8.04, 6.95, 4.11], [10.0, 7.8, 0.16], [7.85, 8.57, 1.72], [7.68, 5.15, 6.0], [7.05, 1.43, 9.68], [5.3, 5.51, 6.83], [2.6, 0.59, 0.97], [5.73, 7.75, 0.4], [5.83, 5.27, 10.23], [2.42, 1.1, 5.11], [7.23, 5.66, 2.0], [9.37, 6.71, 6.48], [5.54, 9.33, 5.37], [9.84, 4.65, 0.81], [9.67, 0.37, 5.95], [7.8, 8.79, 6.61], [4.75, 1.41, 5.41], [7.25, 8.95, 9.03]], "P": [[2.13, 4.45, 0.48], [9.22, 6.64, 2.08], [9.63, 8.44, 5.1], [5.95, 0.37, 3.65], [0.31, 9.9, 1.46], [6.31, 7.2, 5.58], [4.62, 6.48, 8.84], [4.26, 3.42, 6.74], [1.46, 4.61, 4.16], [0.83, 5.51, 7.31], [9.19, 1.0, 3.78], [5.0, 6.09, 1.97], [0.97, 2.11, 6.69], [2.34, 7.84, 3.34], [7.93, 2.23, 7.4], [4.24, 9.16, 1.2], [3.62, 5.45, 5.35], [2.9, 8.52, 6.69], [7.36, 4.2, 3.7], [5.33, 3.0, 9.89], [3.29, 1.77, 2.92], [9.46, 9.56, 8.18]]}}, "density": {"method": "The volume that VASP's r²SCAN gave after the learned potential's quench.", "known_error": "Against 31 measured amorphous metals it was 3% high on average, and its root-mean-square error in a change was 9%.", "g_per_cm3": 7.11}}